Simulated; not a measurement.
{"formula": "ScF3", "space_group": "P6/mmm", "property": "electronic permittivity and Born charges", "method": {"name": "HSE06 perturbation theory, with the ions held, on the structure from r²SCAN", "program": "dft", "known_error": "In our tests of HSE06 on 19 crystals without moments, the electronic permittivity was typically 2% from the measured one, and at worst 35% too low."}, "notes": ["The indices and the reflectance, at normal incidence, hold well below the gap and above the vibrations, and the polarisability is by Clausius and Mossotti's relation. A single permittivity is a mean over directions, and the single index and the reflectance follow from the mean electronic permittivity. The principal indices are listed lowest first, and the birefringence is their spread.", "Tensors have x along a and y in the plane of a and b, and a Born tensor is that of the atom at its site's listed position, with a row for each direction of the field. An element's sites are numbered in the structure's order.", "The structure's stability wasn't tested in HSE06.", "The remaining notes are on the crystal's structure and ground state.", "A real form can lie above another if it is made at high pressure or temperature. DFT can also misrank two forms, as r²SCAN puts rutile above anatase, and hcp Co above bcc.", "The gap of a halide in r²SCAN is typically 25 to 35% too narrow, by our tests."], "values": {"electronic_permittivity": 1.91, "refractive_index": 1.38, "principal_refractive_indices": [1.381, 1.381, 1.389], "birefringence": 0.008, "reflectance_below_the_gap": 0.026, "electronic_polarisability_Å3_per_formula_unit": 3.98, "electronic_permittivity_tensor": [[1.91, 0, 0], [0, 1.91, 0], [0, 0, 1.93]], "born_charges_e": [{"site": "Sc", "mean": 3.73, "tensor": [[3.19, 0, 0], [0, 4.19, 0], [0, 0, 3.8]]}, {"site": "F1", "mean": -1.26, "tensor": [[-0.57, 0, 0], [0, -0.73, 0], [0, 0, -2.48]]}, {"site": "F2", "mean": -1.23, "tensor": [[-2.38, 0, 0], [0, -0.66, 0], [0, 0, -0.66]]}]}, "measured": ["Measured on ScF3 (Pm-3m): refractive index 1.4 (single crystal, refractometry at 589 nm).", "Measured on ScF3 (Pm-3m): refractive index 1.401 (at 589 nm).", "Measured on ScF3 (Pm-3m): refractive index 1.401 (at 589 nm, only one index listed)."], "structure": {"cell": {"a": 7.832, "c": 4.031}, "sites": [["Sc", "3f", 0.5, 0, 0], ["F", "3g", 0.5, 0, 0.5], ["F", "6l", 0.2141, 0.4282, 0]], "relaxed_in": "r²SCAN", "starting_structure": "a measured one from the Crystallography Open Database"}, "ground_state": {"method": "r²SCAN", "program": "dft", "energy_above_hull_meV_per_atom": 9, "magnetic_order": "none"}, "notes_on_the_results": {"notes": ["The remaining notes are on the crystal's structure and ground state.", "The crystal lies 9 meV per atom above another structure of this formula, a measured one (COD 4127282) in space group Pm-3m."]}, "run_times": {"this_property": ["HSE06 single point (12 atoms, 16 k-points): 9 s on 16 vCPUs (AMD EPYC).", "HSE06 DFPT permittivity and Born charges with their ground state (12 atoms, 16 k-points): 90 s on 16 vCPUs (AMD EPYC).", "Together these used 26 vCPU-minutes."]}}